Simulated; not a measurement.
{"material": "A free film of monoclinic (P2₁/c) Hf0.5Zr0.5O2 with (111) faces, 5 layers of cations thick, at its crystal's own lattice, with 5 × (H2O taken up) on each face of the cell", "series": ["A free film of monoclinic (P2₁/c) Hf0.5Zr0.5O2 with (111) faces, 5 layers of cations thick, at its crystal's own lattice, with both faces ended alike. What changes is the ending.", "A free film of a compound in the phase monoclinic (P2₁/c) with (111) faces, 5 layers of cations thick, at its crystal's own lattice, with 5 × (H2O taken up) on each face of the cell. What changes is the compound.", "A free film of Hf0.5Zr0.5O2 with faces that come from the fluorite cube's {111}, 5 layers of cations thick, at its crystal's own lattice, with 5 × (H2O taken up) on each face of the cell. What changes is the phase and its face.", "A free film of monoclinic (P2₁/c) Hf0.5Zr0.5O2 with (111) faces, 5 layers of cations thick, at its crystal's own lattice, with n × (H2O taken up) on each face of the cell. What changes is the number n."], "method": "Plane-wave PAW DFT in VASP 6.6.1, with static nuclei and a 600 eV cutoff, on a neutral periodic film of Zr10Hf10O50H20 with 14 Å of vacuum and a dipole correction. It was cut from the crystal's r²SCAN+rVV10 structure (indexed on a cell of 5.107, 5.209 and 5.268 Å at 90.0°, 99.2° and 90.0°), with a face of 7.295 × 7.409 Å at 115.0°. Hf and Zr fill alternate planes, which cross the film. Energies are on a 1×2 k-mesh that is shifted off Γ. Levels are on a 2×2 one with Γ, which can miss a band's edge, and so are HSE06's energies, as differences from r²SCAN+rVV10's. One-shot HSE06 is HSE06's energy and levels on r²SCAN+rVV10's orbitals, without self-consistency. There is no vibrational energy, substrate or electrode. The learned potential PET-MAD, with an electrostatic term of ours, relaxed 1929 arrangements of a face on 1 cut of the crystal, with the inside held, and then 48 whole films. With its steps, r²SCAN+rVV10 relaxed 3 structures, and this is the lowest that keeps the phase. The others ended +0.05 and +0.07 eV from it. No larger cell was searched, and no other phase unless the film fell into it. Every atom was free, with no symmetry. The other functionals' values are single points on that structure and on its crystal's. By our own marks, a film keeps its phase if at most a twentieth of its middle layers' bonds break, as few are new, and as vectors they lie within 0.42 Å of the crystal's on average. A bond that moves by over 1.2 Å counts as broken.", "known_errors": ["r²SCAN+rVV10's adsorption energies of water, with no vibrations, against 10 heats measured on oxides' powders: 39% off on average (our mark is 25%), and 10 are too large in size; the changes between them are 59% off (mark 50%), and 26 of 33 go the right way. This missed our marks.", "r²SCAN+rVV10's adsorption energies of water and ammonia, with no vibrations, against 6 from thermal desorption off single faces of TiO2 and MgO: 24% off on average (our mark is 25%), and 5 are too large in size; the changes between them are 40% off (mark 50%), and 6 of 6 go the right way. This met our marks.", "r²SCAN+rVV10's surface energies with water, against 7 measured on powders: 62% off on average (our mark is 25%), and 0 are too large in size; the changes between them are 92% off (mark 50%), and 13 of 17 go the right way. This missed our marks.", "The crystals' ionisation energies in HSE06, one-shot or self-consistent, against 9 from photoemission on oxides and GaN: 7% off on average (our mark is 10%), and 3 are too large in size; the changes between them are 71% off (mark 50%), and 24 of 27 go the right way. This missed our marks.", "A search with twice the effort, from another seed, found a lower form, by over 0.02 J/m², in 3 of 34 films with an ending or moved ions that keep their phase. The largest gain was 0.09 J/m², or 8% of their mean surface energy.", "The records give the forms so found, but a film with no such start may have missed as much.", "With hydrogen on the faces, the levels depend on which of several nearly tied arrangements is lowest. In 33 of our first 94 watered films with several forms, those within 0.1 eV of each other differed by over 0.5 eV in the vacuum's step, and by up to 1.9 eV, or 30% of an ionisation energy.", "In PBEsol, Quantum ESPRESSO's energies for each area differ from VASP's by 1.1% on average, in 82 of our bare films.", "On average over the 306 of our bare Hf0.5Zr0.5O2 films that had both, one-shot HSE06 differs from self-consistent HSE06 by 0.2% in the energy for each area, +0.05 eV (+0.6%) in the ionisation energy and +0.13 eV (+2.4%) in the gap."], "doubts": ["Some of these results are doubtful; see the notes after them."], "thickness_at_the_crystal's_density_nm": 1.41, "r²SCAN+rVV10_phase": "Of the 56 bonds that its middle has as cut, it has broken 0, and it has made 0 new. As vectors they lie 0.04 Å from the crystal's. The coordination there is 6.7. So it keeps its phase.", "energies": {"about": "The film's energy over that of its crystal and the gases, for the area of its two faces, so it's their mean. The cell takes up 10 H2O, as free molecules at 0 K.", "surface_energy_J_per_m2": {"r²SCAN+rVV10": -0.439, "r²SCAN": -0.438, "PBEsol": -0.533, "LDA": -0.952, "one-shot HSE06": -0.286}, "the_compound's_usual_phase": "monoclinic (P2₁/c)", "the_film's_energy_over_that_phase's_crystal_and_the_gases_meV_per_cation": {"r²SCAN+rVV10": -134.3, "r²SCAN": -133.9, "PBEsol": -163.0, "LDA": -291.1, "one-shot HSE06": -87.3}, "coverage": "10.21 × (H2O taken up) per nm²", "energy_of_the_change_from_the_bare_film_eV": {"for": "each (H2O taken up)", "r²SCAN+rVV10": -1.274, "r²SCAN": -1.13, "PBEsol": -1.145, "LDA": -1.547, "one-shot HSE06": -0.966, "methods_agree_on_the_sign": "yes"}}, "r²SCAN+rVV10_stress": {"about": "The film's stress beyond its crystal's, as the mean of its two faces. It's positive where a face would shrink, and x is along the cell's first axis.", "surface_stress_N_per_m": {"xx": 0.15, "yy": -0.88, "xy": -0.7}}, "levels_eV": {"the_top's_vacuum_over_the_bottom's": {"r²SCAN+rVV10": -0.09, "r²SCAN": -0.09, "PBEsol": -0.08, "LDA": -0.09}, "about_the_edges": "Against the vacuum beside each face. The film's own edges are its last filled and first empty levels, wherever in the film they lie. The crystal's edges are those of the bulk, placed by the mean potential at the middle layers' cations, so they leave out surface states and confinement.", "the_film's_own_edges": {"r²SCAN+rVV10": {"top": {"ionisation_energy": 5.4, "electron_affinity": 1.0}, "bottom": {"ionisation_energy": 5.49, "electron_affinity": 1.09}, "gap": 4.41}, "one-shot HSE06": {"top": {"ionisation_energy": 6.14, "electron_affinity": 0.55}, "bottom": {"ionisation_energy": 6.22, "electron_affinity": 0.63}, "gap": 5.59}}, "the_crystal's_edges": {"r²SCAN+rVV10": {"top": {"ionisation_energy": 5.38, "electron_affinity": 1.12}, "bottom": {"ionisation_energy": 5.47, "electron_affinity": 1.21}, "gap": 4.27}, "one-shot HSE06": {"top": {"ionisation_energy": 6.11, "electron_affinity": 0.67}, "bottom": {"ionisation_energy": 6.2, "electron_affinity": 0.76}, "gap": 5.45}}, "change_in_the_crystal's_ionisation_energy_from_the_bare_film_as_the_faces'_mean": {"r²SCAN+rVV10": -1.85, "one-shot HSE06": -1.85, "methods_agree_on_the_sign": "yes"}}, "r²SCAN+rVV10_structure": {"about": "Coordinations are Hoppe's effective ones, with their weighted bond lengths. An anion's charge is Bader's, with its hydrogens'. A face's anions are those down to 1.2 Å under its outer layer of cations.", "space_group_within_0.05_A": "P1", "its_cut_leaves_two_like_faces": true, "the_crystal": {"coordination": 6.7, "bond_A": 2.134, "bader_charge_e": 2.66, "anions": ["4 O on 3 cations at 2.09 Å, -1.31 e", "4 O on 4 cations at 2.20 Å, -1.36 e"]}, "layers_of_cations_from_the_top": {"coordination": [6.8, 6.7, 6.7, 6.7, 6.7], "bond_A": [2.139, 2.131, 2.133, 2.131, 2.138], "bader_charge_e": [2.68, 2.66, 2.66, 2.66, 2.67]}, "spacings_between_them_A": [2.829, 2.83, 2.831, 2.828], "their_changes_from_the_crystal's_percent": [0.1, 0.2, 0.2, 0.1], "each_face's_anions_and_any_foreign_ones_inside": {"top": ["4 O on 3 cations at 2.11 Å, -1.31 e", "2 O on 4 cations at 2.18 Å, -1.35 e", "2 OH on 1 cation at 2.17 Å, -0.70 e", "2 OH on 2 cations at 2.13 Å, -0.68 e", "1 OH2 on 0 cations, -0.02 e", "2 OH2 on 1 cation at 2.32 Å, +0.01 e"], "bottom": ["4 O on 3 cations at 2.11 Å, -1.31 e", "2 O on 4 cations at 2.18 Å, -1.35 e", "2 OH on 1 cation at 2.14 Å, -0.69 e", "2 OH on 2 cations at 2.14 Å, -0.69 e", "1 OH2 on 0 cations, -0.02 e", "2 OH2 on 1 cation at 2.36 Å, +0.00 e"]}, "cell_A": [[7.295, 0.0, 0.0], [-3.13, 6.715, 0.0], [0.0, 0.0, 34.1]], "fractional_positions": {"H": "0.8237 0.6951 0.7948; 0.7929 0.6142 0.7500; 0.8564 0.9432 0.7488; 0.0949 0.8019 0.7457; 0.9963 0.1679 0.7388; 0.2788 0.7473 0.7328; 0.7651 0.3589 0.7302; 0.5091 0.6014 0.7298; 0.4643 0.2996 0.7147; 0.5092 0.8703 0.7015; 0.0651 0.2934 0.2981; 0.1075 0.8549 0.2854; 0.0643 0.5555 0.2708; 0.8043 0.7988 0.2703; 0.2960 0.4115 0.2662; 0.5613 0.9924 0.2603; 0.4802 0.3594 0.2531; 0.7826 0.5459 0.2503; 0.7123 0.2123 0.2498; 0.7593 0.4728 0.2052", "O": "0.8586 0.7378 0.7682; 0.8606 0.0644 0.7358; 0.2209 0.8466 0.7308; 0.7173 0.4547 0.7209; 0.4189 0.6397 0.7150; 0.3298 0.2410 0.7022; 0.9990 0.3581 0.6893; 0.5403 0.9935 0.6857; 0.9436 0.8475 0.6784; 0.1869 0.6862 0.6508; 0.5796 0.5195 0.6460; 0.1335 0.1708 0.6389; 0.7732 0.2697 0.6313; 0.7085 0.9092 0.6172; 0.3511 0.0108 0.6107; 0.9033 0.6542 0.6030; 0.3034 0.5060 0.5987; 0.5407 0.3372 0.5673; 0.9430 0.1797 0.5617; 0.4891 0.8260 0.5560; 0.1497 0.9329 0.5477; 0.0637 0.5648 0.5346; 0.7178 0.6704 0.5280; 0.2658 0.3211 0.5199; 0.6663 0.1639 0.5150; 0.9043 0.9966 0.4845; 0.3045 0.8338 0.4788; 0.8517 0.4853 0.4725; 0.5116 0.5909 0.4654; 0.4263 0.2228 0.4522; 0.0798 0.3292 0.4444; 0.6270 0.9745 0.4368; 0.0303 0.8237 0.4323; 0.2675 0.6545 0.4009; 0.6675 0.5031 0.3961; 0.2182 0.1453 0.3897; 0.8659 0.2462 0.3826; 0.8028 0.8868 0.3684; 0.4348 0.9848 0.3614; 0.9905 0.6348 0.3530; 0.3836 0.4736 0.3488; 0.6270 0.3126 0.3216; 0.0312 0.1649 0.3126; 0.5709 0.7980 0.3111; 0.2434 0.9128 0.2974; 0.1562 0.5191 0.2855; 0.8524 0.7042 0.2802; 0.3520 0.3108 0.2673; 0.7010 0.0883 0.2626; 0.7214 0.4255 0.2314", "Hf": "0.2515 0.9828 0.6692; 0.8374 0.0696 0.6672; 0.6274 0.6470 0.5884; 0.1894 0.7194 0.5847; 0.9879 0.3071 0.5042; 0.5531 0.3795 0.5024; 0.3502 0.9644 0.4219; 0.9146 0.0381 0.4192; 0.7107 0.6223 0.3374; 0.2805 0.6942 0.3359", "Zr": "0.2904 0.4645 0.6642; 0.8600 0.5362 0.6627; 0.6562 0.1197 0.5807; 0.2197 0.1928 0.5778; 0.0180 0.7783 0.4974; 0.5821 0.8500 0.4956; 0.3816 0.4383 0.4151; 0.9425 0.5093 0.4113; 0.7341 0.0870 0.3321; 0.3185 0.1745 0.3304"}}, "notes_on_the_results": {"doubts": ["Some of its molecules are on no cation, and can turn at little cost, so its levels and the vacuum's step are those of just one of many nearly tied arrangements."]}, "run_times": ["a crystal's r²SCAN+rVV10 relaxation in VASP, with steps from PET-MAD (12 atoms): 255 s on 16 vCPUs (AMD EPYC).", "a search of the faces with the learned potential PET-MAD, 5 runs (60 to 90 atoms): 207 to 2,467 s each on 16 vCPUs (AMD EPYC, Intel Xeon).", "a film's r²SCAN+rVV10 relaxation in VASP, with steps from PET-MAD (60 atoms): 554 s on 16 vCPUs (Intel Xeon).", "a film's r²SCAN+rVV10 relaxation in VASP, with steps from PET-MAD, 3 runs (90 atoms): 751 to 976 s each on 32 vCPUs (AMD EPYC, Intel Xeon).", "relaxations with the learned potential PET-MAD, 3 runs (60 to 90 atoms): 35 to 81 s each on 8 vCPUs (AMD EPYC, Intel Xeon).", "a film's single points in VASP, in r²SCAN+rVV10, r²SCAN, PBEsol and the LDA, with Bader's charges by critic2 (90 atoms): 1,062 s on 32 vCPUs (AMD EPYC).", "a film's one-shot HSE06 single point in VASP, after one in r²SCAN+rVV10 (90 atoms): 1,425 s on 32 vCPUs (AMD EPYC).", "a crystal's single points in VASP, in r²SCAN+rVV10, r²SCAN, PBEsol and the LDA, with Bader's charges by critic2 (12 atoms): 268 s on 8 vCPUs (AMD EPYC).", "a crystal's one-shot HSE06 single point in VASP, after one in r²SCAN+rVV10, 2 runs (12 atoms): 210 to 264 s each on 8 vCPUs (AMD EPYC).", "a crystal's single points in VASP, in r²SCAN+rVV10, r²SCAN, PBEsol and the LDA, with Bader's charges by critic2 (12 atoms): 322 s on 16 vCPUs (AMD EPYC).", "a film's single points in VASP, in r²SCAN+rVV10, r²SCAN, PBEsol and the LDA, with Bader's charges by critic2 (60 atoms): 1,154 s on 16 vCPUs (Intel Xeon).", "a film's one-shot HSE06 single point in VASP, after one in r²SCAN+rVV10 (60 atoms): 1,545 s on 16 vCPUs (AMD EPYC).", "a molecule's r²SCAN+rVV10 relaxation in VASP, and its single points in the other functionals (3 atoms): 457 s on 16 vCPUs (AMD EPYC)."]}